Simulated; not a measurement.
{"formula": "Ce21Fe8C12Bi7", "space_group": "Fm-3m", "property": "a calculation that gave no result", "of": {"calculation": "relaxation and ground state"}, "method": {"name": "r²SCAN", "program": "dft"}, "structure": {"cell": {"a": 16.299}, "sites": [["Ce", "4a", 0, 0, 0], ["Ce", "32f", 0.1379, 0.1379, 0.1379], ["Ce", "48i", 0.5, 0.1705, 0.1705], ["Fe", "32f", 0.3057, 0.3057, 0.3057], ["C", "48g", 0.1063, 0.25, 0.25], ["Bi", "4b", 0.5, 0.5, 0.5], ["Bi", "24e", 0.2083, 0, 0]], "relaxed_in": null, "starting_structure": "a measured one from the Crystallography Open Database"}, "notes_on_the_results": {"notes": ["It was stopped before it finished."]}, "run_times": {"relaxation_and_ground_state": ["The learned potential PET-OMat, first guess at the structure, which DFT may not use (48 atoms): 9 s on 4 vCPUs (Intel Xeon).", "r²SCAN single point, 31 runs (48 atoms, spin-polarised): from 2.3 min to 90 min (both of those: 3×3×3 k-mesh, light settings) on 16 vCPUs, summing to 22 h.", "r²SCAN single point, 8 runs (spin-polarised, light settings): from 55 min (48 atoms, 3×3×3 k-mesh) to 3.6 h (96 atoms, 32 k-points) on 32 vCPUs, summing to 11 h.", "r²SCAN relaxation, with its SCF unconverged, 2 runs (48 atoms, spin-polarised): 6.9 min (4×4×4 k-mesh) and 9.1 min (5×5×5 k-mesh) on 16 vCPUs (AMD EPYC).", "r²SCAN relaxation, 2 runs (48 atoms, spin-polarised): 2.6 h (5×5×5 k-mesh, 6 steps) and 3.1 h (4×4×4 k-mesh, 14 steps) on 32 vCPUs (Intel Xeon).", "r²SCAN single point, 23 runs (spin-polarised): from 17 s to 19 min (both of those: 48 atoms, 3×3×3 k-mesh, light settings) on 16 vCPUs, summing to 2.2 h.", "r²SCAN single point (48 atoms, 3×3×3 k-mesh, light settings): 37 s on 4 vCPUs (Intel Xeon).", "r²SCAN single point, with its SCF unconverged, 12 runs (spin-polarised, light settings): from 9.9 min to 87 min (both of those: 48 atoms, 3×3×3 k-mesh) on 16 vCPUs, summing to 4.8 h.", "Together these used 998 vCPU-hours."]}}